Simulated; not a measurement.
{"formula": "Sc3Ni8Rh", "space_group": "R3m", "property": "a calculation that gave no result", "of": {"calculation": "a search for hops in a learned potential", "settings": {"ion": "Ni", "by": "interstitial"}}, "method": {"name": "a search for hops in a learned potential, for the crystal as relaxed in r²SCAN", "program": "UPET 0.3.1, and the DFT code"}, "caution": "The crystal's structure or ground state is in some doubt; see the notes after the results.", "structure": {"cell": {"a": 4.786, "c": 23.528}, "sites": [["Sc", "3a", 0, 0, 0], ["Sc", "3a", 0, 0, 0.1312], ["Sc", "3a", 0, 0, 0.5183], ["Ni", "3a", 0, 0, 0.3198], ["Ni", "3a", 0, 0, 0.8198], ["Ni", "9b", 0.1667, 0.8333, 0.403], ["Ni", "9b", 0.1687, 0.8313, 0.9031], ["Rh", "3a", 0, 0, 0.637]], "relaxed_in": "r²SCAN", "starting_structure": "a calculated one from the Alexandria database"}, "ground_state": {"method": "r²SCAN", "program": "dft", "energy_above_hull_meV_per_atom": 34, "magnetic_order": "ferromagnetic"}, "notes_on_the_results": {"notes": ["No barrier is given for interstitial Ni, since the search in the learned potential failed to reach the saddle of a hop that may decide the barrier. So DFT had no sound path to calculate. The search ran in the learned potential PET-OMat, in a supercell of 48 atoms that repeats every 9.6 Å, with the crystal's lattice held. The interstitial and its saddles were then relaxed again in a cell of 288 atoms (16.6 Å), whose energies are given. The interstitial can rest in several forms. Form A is at (0.33, 0.67, 0.13), with 1 Sc at 2.20 Å and 6 Ni at 2.27 to 2.65 Å. Form B, which is 0.62 eV higher, is at (0.36, 0.11, 0.01), with 3 Ni at 2.20 to 2.32 Å, 1 Sc at 2.20 Å and 1 Rh at 2.25 Å. Form C, which is 0.58 eV higher, is at (0.22, 0.44, 0.28), with 1 Rh at 2.17 Å and 3 Ni at 2.24 Å (1 atom of Rh has moved 1.1 Å). Energies are counted from the interstitial's lowest form. The interstitial's lowest hops are one from form C to form B, of 1.72 Å in the ac plane, with its saddle at 0.63 eV; one from form B to form B, of 2.65 Å in the ab plane, at 0.73 eV; one from form A to form B, in which 2 atoms move together, by 2.01 and 1.73 Å, at 0.78 eV (1.00 in the smaller cell); one from form C to form C, of 1.63 Å along a, at 0.78 eV (0.97 in the smaller cell); one from form B to form B, of 2.30 Å in the ab plane, at 0.89 eV in the smaller cell. A saddle that is given only for the smaller cell couldn't be followed into the larger. Of 40 candidate hops, 21 were followed to a saddle, and 12 of those proved to be several hops in a row. The search dropped 6 of the 40 beforehand, for lying over about 5 eV halfway or for sliding to another resting place. As the potential relaxes them, without DFT, the hops that it followed to a saddle cross the crystal in the ab plane at 0.73 eV, which is at best an upper limit. That figure doesn't count as a value. As the potential relaxes it, a form of the interstitial has equivalent places 0.7 Å apart, which the search counts as one. No saddle was sought for the step between them, so if the path needs that step, the barrier may be higher. Halfway along, and roughly relaxed by the potential in the smaller cell, one hop whose saddle wasn't reached lies at 0.83 eV. The search broke down there, so that is no result. Every barrier, place, length and energy here, but the perfect crystal's, comes from structures that the learned potential relaxed and DFT didn't. Fixed settings of the search for hops, unless a run says otherwise: BFGS relaxes the defect's forms to 0.015 eV/Å or for 150 steps, whichever comes first. Each hop is first relaxed halfway along, in up to 5 of the roomiest ways past the atoms in between. Only hops that may bear on a barrier, and a few more, get a band, by one of those ways. Another way gets one only if its middle lies below that band's top, so a lower way can be missed. A band starts with 5 to 9 images between its ends, and has springs of 1 eV/Å² and the improved tangent. FIRE moves it to 0.3 eV/Å or for 25 steps, and then, with its top image climbing and looser limits for the others, to 0.04 eV/Å or for 80 steps. A band that passes a resting place is split there. A top image that hasn't settled is then moved on its own, by BFGS. A hop is given up if its ends relax to other places, if over 0.12 eV/Å is left on its top image, or if an atom jumps over 2.2 Å between images. In a larger cell BFGS relaxes each form and saddle to 0.01 eV/Å or for 110 steps, with a saddle kept from moving along its unstable mode, or along its band if none is found. It counts as lost there if its fastest atom's distance to one of its 4 nearest neighbours changes by over 0.3 Å. Any band still running 120 minutes into the search is stopped, and so is any relaxation at 180 minutes. Fixed settings of the denser bands in PET-OMat: up to 12 hops that still have no saddle, and may decide the easiest path or the barrier that was asked for, get such bands from two starts, and keep the lower. Those have 7 to 35 images between their ends, whatever number the run has set, and springs of 5 eV/Å². FIRE moves them whole for up to 250 steps, and only then do their top images climb, by BFGS. They are given up 220 minutes into the search, and in this potential the search's other two limits on time are 180 minutes longer than usual. Within one search, any second potential only recalculates the energies, with no atom moved, and its figures aren't given here.", "The remaining notes are on the crystal's structure and ground state.", "DFT often gives a metal weak moments that the real one lacks, so this one's may not be real.", "The ground state leaves out spin–orbit coupling, which is strong on Rh, and can change or remove the moments, and with them the order and any gap."]}, "run_times": {"this_calculation": ["The learned potential PET-OMat, relaxations and nudged elastic bands for an interstitial's hops, then single points of the smaller cell in MACE-MPA-0 (49 atoms, at least 21 paths, minima and saddles relaxed again with 289 atoms): 86 min on 16 vCPUs (AMD EPYC)."]}}